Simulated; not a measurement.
{"formula": "Cr4Mn5", "space_group": "I4/mmm", "property": "magnetic ground state among collinear orders", "method": {"name": "r²SCAN", "program": "dft", "known_error": "On metals of V to Ni other than oxides and halides in our tests, it told rightly whether a magnet has a net moment or is an antiferromagnet in 82 of 96, made strong magnets' net moments 14% too large on average, and gave moments to 13 of 22 that have no magnetic order. Its competing phases and elements may have used any of our builds. Put on one zero, their energies agreed within 0.13 meV per atom in nine of ten, but about one magnetic run in fifty ended in another state."}, "notes": ["The moments are spins alone, and a site's is that within a sphere whose radius is about 0.4 of its atom's shortest bond.", "A label such as Mn1 counts that element's sites, in the structure's order.", "r²SCAN puts the magnetic metals Cr, Fe and Co too low in energy beside many of their compounds, so one that has been made can seem unstable, most of all where that element is among its competing phases.", "Plain r²SCAN's moments in the antiferromagnetic metals that we tested were about right where the measured ones are large, but 1 to 2 μB too high where those are about 2 μB or less. Plain r²SCAN also gives moments, small or large, to many metals that have no magnetic order.", "r²SCAN's large moments on Cr or Mn made several metals' volumes over 5% too large in our tests."], "caution": "Some of these results are doubtful; see the notes after them.", "values": {"magnetic_order": "antiferromagnetic", "kind_of_order_is_decided_in_this_method": true, "net_moment_μB_per_formula_unit": 0.0, "site_moments_μB": {"Cr": [3.0, -3.0], "Mn1": [3.74, -3.74], "Mn2": [3.68, -3.68]}, "list_of_orders": [{"order": "the ground state's order (spins opposed in all of the Mn1–Mn2 pairs at 2.57 Å, all of the Cr–Mn2 pairs at 2.60 Å and all of the Cr–Cr pairs at 2.60 Å)", "energy_meV_per_magnetic_atom": -262}, {"order": "spins opposed in none of the Mn1–Mn2 pairs at 2.57 Å, all of the Cr–Mn2 pairs at 2.60 Å and all of the Cr–Cr pairs at 2.60 Å", "energy_meV_per_magnetic_atom": -245}, {"order": "spins opposed in half of the Mn1–Mn2 pairs at 2.57 Å, half of the Cr–Mn2 pairs at 2.60 Å and all of the Cr–Cr pairs at 2.60 Å", "energy_meV_per_magnetic_atom": -53}, {"order": "Cr opposed to Mn (spins opposed in none of the Mn1–Mn2 pairs at 2.57 Å, all of the Cr–Mn2 pairs at 2.60 Å and none of the Cr–Cr pairs at 2.60 Å)", "energy_meV_per_magnetic_atom": 0}]}, "structure": {"cell": {"a": 9.266, "c": 2.989}, "sites": [["Cr", "8i", 0.3346, 0, 0], ["Mn", "2a", 0, 0, 0], ["Mn", "8h", 0.3323, 0.3323, 0]], "relaxed_in": "r²SCAN", "starting_structure": "a calculated one from the Alexandria database"}, "ground_state": {"method": "r²SCAN", "program": "dft", "energy_above_hull_meV_per_atom": 30}, "notes_on_the_results": {"notes": ["By their coarse meshes of k-points, the list's energies can be several meV off.", "In a separate calculation of its elastic constants at 0 K, a strain lowered the structure's energy, so it came out mechanically unstable. These values are for it undistorted.", "Spins are opposed in all of the Mn2–Mn2 pairs at 2.63 Å and in all of the Cr–Cr pairs at 2.63 Å. The spins form alternating (100) layers, 1.5 Å apart.", "This is the lowest state found from 69 collinear starts. The list's distances and energies, per Cr or Mn atom, are from rougher runs with fewer k-points, on one structure close to the final one. With the two compared states relaxed and with the full k-points, this state lies 232 meV per Cr or Mn atom below the state that parallel spins led to. Some spins of a parallel start turned over by themselves, so there is no relaxed parallel state to compare with. The list leaves out further states, from −35 up."]}}